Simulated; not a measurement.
{"formula": "CrIrO4", "space_group": "I4_1md", "property": "Bader charges", "method": {"name": "r²SCAN+U (U = 1 eV on Cr), with Bader's analysis of the density", "program": "our DFT code", "known_error": "In our tests on over 100 crystals, our DFT code's and VASP's mean charges of an element differed by 0.01 e in the median, and by about 0.3 e at most, in perchlorates, where our DFT code's match a calculation with all the electrons."}, "notes": ["Sites are numbered by element in the order of the structure's list, and are given only where an element's atoms differ by 0.05 e or more.", "A Bader charge is not an oxidation state: in a salt it's usually smaller, and in an alloy it also counts how the atoms share the space.", "Our own script averages the atoms' charges, and gives any maximum of the density on a bond between two like atoms of a non-metal or metalloid to those atoms.", "Electrons between the atoms, as in an electride, count as an atom's unless the density has a maximum there.", "The values leave out spin–orbit coupling.", "The remaining notes are on the crystal's structure and ground state.", "A non-collinear magnetic order, of which none was calculated, may be lower.", "The magnetic orders were compared without spin–orbit coupling, which is strong on Ir, and can change which is lowest.", "r²SCAN+U can choose the wrong magnetic order, or give one to a crystal that really has none."], "caution": "The crystal's structure or ground state is in some doubt; see the notes after the results.", "values": {"mean_charges_e": {"Cr": 1.99, "Ir": 2.0, "O": -1.0}, "charges_of_unlike_sites_e": {"O1": -1.02, "O2": -0.97}, "mean_basin_volumes_Å3": {"Cr": 7.3, "Ir": 11.4, "O": 10.6}}, "structure": {"cell": {"a": 6.331, "c": 6.099}, "sites": [["Cr", "4a", 0, 0, 0], ["Ir", "4a", 0, 0, 0.4921], ["O", "8b", 0, 0.1956, 0.2426], ["O", "8b", 0, 0.1952, 0.7468]], "relaxed_in": "r²SCAN+U (U = 1 eV on Cr)", "starting_structure": "a calculated one from the Alexandria database"}, "ground_state": {"method": "r²SCAN+U", "program": "our DFT code", "energy_above_hull_meV_per_atom": 0, "magnetic_order": "antiferromagnetic"}, "notes_on_the_results": {"notes": ["The remaining notes are on the crystal's structure and ground state.", "The crystal comes out as a metal with its U, which suits insulators: a U favours moments, and an order of charges or orbitals that would open a gap can be missed.", "Spin–orbit coupling takes the ground state's density of states at the Fermi level from 0.33 to 0.41 per eV per atom."]}, "run_times": {"this_property": ["Our DFT code, r²SCAN+U single point with Bader charges (24 atoms, 384 k-points, spin-polarised): 1.7 min on 16 vCPUs (AMD EPYC)."]}}